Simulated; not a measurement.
{"formula": "Ag2ZnSnTe4", "space_group": "I-4", "property": "surface energy and band edges", "of": {"face": "(1 1 2)", "terminations": ["half a plane of Te, with Ag2ZnSn at 2.63 Å beneath it as cut", "half a plane of Te, with 3 Te at 0.14 Å beneath it as cut"]}, "method": {"name": "r²SCAN+rVV10 on a slab", "program": "dft"}, "notes": ["The cut leaves half of one plane on each side, and a face that ends in a whole plane can have very different values.", "The cut breaks 4.3 Ag–Te (2.76 to 2.78 Å), 2.2 Sn–Te (2.78 Å) and 0.7 Zn–Te (2.63 Å) bonds per nm², for the two new faces together.", "The slab's two sides differ, so its energy and stress are their means, and any pair of numbers is in the order of the terminations.", "The slab is bare and stoichiometric. A learned potential (PET-OMat) chose its cut.", "The values leave out spin–orbit coupling.", "The remaining notes are on the crystal's structure and ground state.", "The ground state's two gaps alone don't show whether spin–orbit coupling has inverted the bands.", "r²SCAN+rVV10 puts Cu's and Ag's filled d levels too high, so such a compound's gap is typically 0.6 to 1.1 eV too narrow, and can close.", "With spin–orbit coupling a gap in r²SCAN+rVV10 is usually too narrow, unless the bands are inverted, so it needn't be nearer the real one than the gap without."], "caution": "Some of these results are doubtful; see the notes after them.", "structure": {"cell": {"a": 6.388, "c": 12.38}, "sites": [["Ag", "2a", 0, 0, 0], ["Ag", "2c", 0, 0.5, 0.25], ["Zn", "2b", 0, 0, 0.5], ["Sn", "2d", 0, 0.5, 0.75], ["Te", "8g", 0.241, 0.2419, 0.3806]], "relaxed_in": "r²SCAN+rVV10", "starting_structure": "a calculated one, made by putting other elements into a structure from the Materials Project or the Crystallography Open Database and relaxing it with the learned potential PET-OMat", "slab": {"atoms": 80, "thickness_A": 18.2, "surface_cell": {"a": 9.03, "b": 15.33, "gamma": 90.0}}}, "values": {"mean_surface_energy_J_per_m2": null, "ionisation_energy_eV": null, "electron_affinity_eV": null}, "ground_state": {"method": "r²SCAN+rVV10", "program": "dft", "energy_above_hull_meV_per_atom": 18, "magnetic_order": "none"}, "notes_on_the_results": {"notes": ["As cut, the slab has an electric field inside, from a polar cut or from charge that passes between its sides, and it wasn't relaxed. Another termination of this face needn't have one. Such a field tilts a slab's levels, and makes its energy depend on its thickness. So its figures are unreliable, and none is given as a value."], "on_the_method": {"known_error": "None applies, since it gives no value."}}, "run_times": {"this_property": ["The learned potential PET-OMat, first guess at the structure, which DFT may not use (8 atoms): 8 s on 4 vCPUs (Intel Xeon).", "The learned potential PET-OMat, screening and relaxations of candidate slabs, 4 runs (at most 128 atoms): from 38 s (1 face) to 6.0 min (14 faces) on 16 vCPUs, summing to 9.6 min.", "r²SCAN+rVV10 single point, 33 runs: from 25 s (24 atoms, 9 k-points, cell with vacuum) to 7.6 min (80 atoms, 24 k-points, cell with vacuum) on 16 vCPUs, summing to 69 min.", "r²SCAN+rVV10 single point, 5 runs (8 atoms): from 32 s (128 k-points) to 5.0 min (891 k-points) on 4 vCPUs, summing to 7.6 min.", "r²SCAN+rVV10 relaxation in a fixed cell (24 atoms, 9 k-points, cell with vacuum, 10 steps): 4.3 min on 4 vCPUs (Intel Xeon 6975P-C).", "r²SCAN+rVV10 relaxation in a fixed cell, 4 runs (cell with vacuum): from 60 s (24 atoms, 25 k-points, 5 steps) to 2.5 min (40 atoms, 25 k-points, 5 steps) on 16 vCPUs (AMD EPYC), summing to 7.5 min.", "HSE06 single point with band energies (8 atoms, 75 k-points, bands at 1 k-point): 34 s on 16 vCPUs (AMD EPYC).", "HSE06 single point, 2 runs: 99 s (8 atoms, 75 k-points) and 17 min (24 atoms, 9 k-points, cell with vacuum) on 16 vCPUs (AMD EPYC).", "HSE06 single point (48 atoms, 4 k-points, cell with vacuum): 53 min on 32 vCPUs (AMD EPYC).", "r²SCAN+rVV10 single point with band energies (8 atoms, 75 k-points, bands at 1 k-point): 11 s on 4 vCPUs (AMD EPYC).", "r²SCAN+rVV10 single point with band energies (64 atoms, 16 k-points, bands at 14 k-points, cell with vacuum): 2.5 min on 16 vCPUs (AMD EPYC).", "Together these used 58 vCPU-hours.", "These runs were for 8 cuts of its faces together."]}}